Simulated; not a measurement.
{"formula": "Rh4Zn2SnSi", "space_group": "P4/mmm", "property": "optical response and colour of a metal", "method": {"name": "r²SCAN", "program": "dft", "known_error": "In our tests on 21 metals, its reflectance near 633 nm missed the measured one by 4 percentage points in the median, but by 19 to 28 in copper, TiN and AuAl₂, and in an earlier test by 38 in VN."}, "notes": ["The spectrum is that of independent particles, without local fields or spin–orbit coupling. The free electrons' damping isn't calculated, but taken as 0.1 eV. The transitions between bands are smeared by 0.1 eV, and their lifetimes, which would smooth peaks and dips, are left out.", "A reflectance is a flat surface's at normal incidence, and the colour is that of its mirror reflection in daylight. They and ε are means over polarisations. The film is free-standing and has that mean ε, and the sunlight is AM1.5G. The sphere is far smaller than the wavelength, and a value for a range is a mean over photon energy.", "The lowest plasmon is taken as the first energy at which ε₁ rises through zero with an ε₂ under 2, or under 5 if that zero is sharp. The strongest peak of energy loss can lie far higher. Over 8 eV ε₁ often grazes zero, so the plasmon can be many eV wide, and another zero could have counted. Its energy hasn't been tested against measurement."], "structure": {"cell": {"a": 4.137, "c": 6.494}, "sites": [["Rh", "4i", 0, 0.5, 0.2277], ["Zn", "1a", 0, 0, 0], ["Zn", "1d", 0.5, 0.5, 0.5], ["Sn", "1b", 0, 0, 0.5], ["Si", "1c", 0.5, 0.5, 0]], "relaxed_in": "r²SCAN", "starting_structure": "a calculated one from the Open Quantum Materials Database"}, "values": {"unscreened_plasma_energy_of_free_electrons_eV": 5.29, "least_unscreened_plasma_energy_over_polarisations_eV": 4.91, "polarisation_of_plasmon_and_onset": "along c", "lowest_plasmon_eV": 18.9, "interband_onset_eV": null, "reflectance_percent": {"450 nm": 49, "550 nm": 48, "633 nm": 50, "650 nm": 50}, "permittivity_at_633_nm": {"ε1": 0.81, "ε2": 15}, "interband_ε2": {"0.5 eV": 30, "0.75 eV": 18, "1 eV": 18, "1.25 eV": 18, "1.5 eV": 16, "2 eV": 15, "3 eV": 11, "5 eV": 6.0}, "colour_CIELAB": {"L*": 75, "a*": 2, "b*": 0, "C*": 2}, "sunlight_absorbed_by_an_opaque_piece_percent": 44, "daylight_through_a_10_nm_film_percent": 30, "width_of_hyperbolic_range_eV": 0.0, "absorption_of_a_small_sphere_in_water_um2_per_um3": {"400 to 700 nm": 18, "700 to 1350 nm": 6.9}, "mean_interband_ε2_from_800_to_2500_nm": 19}, "ground_state": {"method": "r²SCAN", "program": "dft", "energy_above_hull_meV_per_atom": 38, "magnetic_order": "none"}, "notes_on_the_results": {"notes": ["The free electrons' plasma energy is 5.29 eV (4.9 across c and 6.0 along c). The plasmon is given for light polarised along c, where the crystal conducts best. That polarisation's ε₁ first rises through zero at 2.43 eV, but with an ε₂ of 11 that is too damped to count as a plasmon. The lowest zero that is sharp, or has little loss, is the plasmon at 18.90 eV.", "For light polarised along c, the ε₂ of the transitions between bands is already over 1 at 0.3 eV, the lowest energy that is looked at, so no onset is given. A clear window, in which it stays under 1 just above the plasmon, is looked for only where the plasmon lies under 5 eV.", "At 633 nm, by axis, ε is 3.8 + 16i across c and −5.1 + 14i along c. Depending on the polarisation, it reflects 47% across c and 56% along c, a contrast of 9 points.", "The absorption of a small sphere of it in water has no strong, clear peak between 0.5 and 5 eV, but rises to 42 μm² per μm³ by 5 eV. The sphere's plasmon needs ε₁ near −3.5 and a small ε₂.", "From 1.11 eV to 2.43 eV, ε₁ is negative for one polarisation and positive for another, and that is the widest of several such stretches. But to count as hyperbolic it has to be larger in size than ε₂ in both, and no such range is 0.05 eV wide. Within that stretch it comes nearest at 2.12 eV, where ε is 3.9 + 16i across c and −3.6 + 12i along c."]}, "run_times": {"this_property": ["r²SCAN single point with independent-particle optics (8 atoms, 512 k-points, 112 bands, k·p interpolation between the k-points): 90 s on 4 vCPUs (AMD EPYC)."]}}